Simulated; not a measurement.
{"formula": "Sr2P7Br", "space_group": "P2_13", "property": "electronic permittivity and Born charges", "method": {"name": "HSE06 perturbation theory, with the ions held, on the structure from r²SCAN", "program": "dft", "known_error": "In our tests of HSE06 on 19 crystals without moments, the electronic permittivity was typically 2% from the measured one, and at worst 35% too low."}, "notes": ["The indices and the reflectance, at normal incidence, hold well below the gap and above the vibrations, and the polarisability is by Clausius and Mossotti's relation.", "Tensors have x along a and y in the plane of a and b, and a Born tensor is that of the atom at its site's listed position, with a row for each direction of the field. An element's sites are numbered in the structure's order.", "The structure's stability wasn't tested in HSE06.", "The remaining notes are on the crystal's structure and ground state.", "The gap in r²SCAN is typically 20 to 30% too narrow, by our tests."], "caution": "Some of these results are doubtful; see the notes after them.", "values": {"electronic_permittivity": 5.93, "refractive_index": 2.44, "principal_refractive_indices": [2.436, 2.436, 2.436], "birefringence": 0.0, "reflectance_below_the_gap": 0.175, "electronic_polarisability_Å3_per_formula_unit": 35.9, "electronic_permittivity_tensor": [[5.93, 0, 0], [0, 5.93, 0], [0, 0, 5.93]], "born_charges_e": [{"site": "Sr1", "mean": 2.25, "tensor": [[2.25, -0.44, -0.59], [-0.59, 2.25, -0.44], [-0.44, -0.59, 2.25]]}, {"site": "Sr2", "mean": 3.3, "tensor": [[3.3, 0.28, 0.12], [0.12, 3.3, 0.28], [0.28, 0.12, 3.3]]}, {"site": "P1", "mean": 0.02, "tensor": [[0.02, -0.21, -0.32], [-0.32, 0.02, -0.21], [-0.21, -0.32, 0.02]]}, {"site": "P2", "mean": -1.05, "tensor": [[-1.23, -0.03, -0.09], [0.01, -0.98, -0.09], [-0.05, -0.16, -0.94]]}, {"site": "P3", "mean": -0.24, "tensor": [[0, -0.25, -0.46], [-0.16, -0.02, -0.08], [-0.46, 0.03, -0.69]]}, {"site": "Br", "mean": -1.7, "tensor": [[-1.7, -0.16, -0.29], [-0.29, -1.7, -0.16], [-0.16, -0.29, -1.7]]}]}, "structure": {"cell": {"a": 9.892}, "sites": [["Sr", "4a", 0.087, 0.087, 0.087], ["Sr", "4a", 0.3516, 0.3516, 0.3516], ["P", "4a", 0.5356, 0.5356, 0.5356], ["P", "12b", 0.0572, 0.3819, 0.2175], ["P", "12b", 0.1119, 0.77, 0.2021], ["Br", "4a", 0.9039, 0.9039, 0.9039]], "relaxed_in": "r²SCAN", "starting_structure": "a calculated one from the Materials Project"}, "ground_state": {"method": "r²SCAN", "program": "dft", "energy_above_hull_meV_per_atom": 0, "magnetic_order": "none"}, "notes_on_the_results": {"notes": ["Those differ slightly, which adds to the error of any difference between the runs, and can by itself fail a check.", "The field's first k-mesh was too coarse, so HSE06's response is from a finer one."]}, "run_times": {"this_property": ["HSE06 single point (40 atoms, 4 k-points): 48 s on 16 vCPUs (Intel Xeon).", "HSE06 DFPT permittivity and Born charges with their ground state (40 atoms, 4 k-points): 12 min on 32 vCPUs (Intel Xeon).", "r²SCAN DFPT permittivity and Born charges with their ground state (40 atoms, 4 k-points): 2.0 min on 16 vCPUs (Intel Xeon).", "r²SCAN DFPT permittivity and Born charges with their ground state (40 atoms, 3×3×3 k-mesh, further k-points of its own for the field's response): 36 s on 16 vCPUs (AMD EPYC).", "HSE06 DFPT permittivity and Born charges with their ground state (40 atoms, 3×3×3 k-mesh, further k-points of its own for the field's response): 5.8 min on 32 vCPUs (Intel Xeon).", "Together these used 11 vCPU-hours."]}}